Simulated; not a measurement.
{"formula": "(NH4)2H2P2O6", "space_group": "Pccn", "property": "Bader charges", "method": {"name": "r²SCAN+rVV10, with Bader's analysis of the density", "program": "our DFT code", "known_error": "In our tests on over 100 crystals, our DFT code's and VASP's mean charges of an element differed by 0.01 e in the median, and by about 0.3 e at most, in perchlorates, where our DFT code's match a calculation with all the electrons."}, "notes": ["Sites are numbered by element in the order of the structure's list, and are given only where an element's atoms differ by 0.05 e or more.", "A Bader charge is not an oxidation state: in a salt it's usually smaller, and in an alloy it also counts how the atoms share the space.", "Our own script averages the atoms' charges, and gives any maximum of the density on a bond between two like atoms of a non-metal or metalloid to those atoms.", "The remaining notes are on the crystal's structure and ground state.", "In a crystal of molecules, the gap in r²SCAN+rVV10 was typically 35 to 45% narrower than by G₀W₀ in our tests."], "values": {"mean_charges_e": {"N": -1.21, "H": 0.54, "P": 3.03, "O": -1.51}, "charges_of_unlike_sites_e": {"H1": 0.67, "H2": 0.52, "H3": 0.53, "H4": 0.51, "H5": 0.47, "O1": -1.48, "O2": -1.52, "O3": -1.53}, "mean_basin_volumes_Å3": {"N": 16.8, "H": 2.4, "P": 5.6, "O": 18.6}}, "structure": {"cell": {"a": 7.058, "b": 11.42, "c": 9.263}, "sites": [["N", "8e", 0.2334, 0.0165, 0.0784], ["H", "8e", 0.016, 0.7336, 0.0998], ["H", "8e", 0.1429, 0.0853, 0.0543], ["H", "8e", 0.1412, 0.0502, 0.6214], ["H", "8e", 0.1697, 0.5361, 0.6554], ["H", "8e", 0.235, 0.5314, -0.0117], ["P", "8e", 0.0969, 0.7391, 0.8265], ["O", "8e", 0.0141, 0.6892, 0.196], ["O", "8e", 0.0233, 0.7008, 0.4617], ["O", "8e", 0.0627, 0.6085, 0.8143]], "relaxed_in": "r²SCAN+rVV10", "starting_structure": "a measured one from the Crystallography Open Database"}, "ground_state": {"method": "r²SCAN+rVV10", "program": "our DFT code", "energy_above_hull_meV_per_atom": 23, "magnetic_order": "none"}, "notes_on_the_results": {"notes": ["The basins leave out 4% of the cell, where the density is under 0.001 electrons per bohr³."]}, "run_times": {"this_property": ["Our DFT code, r²SCAN+rVV10 single point with Bader charges (80 atoms, 48 k-points): 43 s on 16 vCPUs (Intel Xeon)."]}}